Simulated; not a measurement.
{"formula": "HfSe3", "space_group": "P2_1/m", "property": "point defect", "of": {"defect": "interstitial H"}, "method": {"name": "HSE06 supercell at one k-point, with the atoms held where r²SCAN+rVV10 left them after a search in PBEsol, and corrected for its size", "program": "VASP 6.6.1, with our DFT code for the band gap and the permittivities, and pydefect 0.10.1 for the correction", "known_error": "This sort of defect wasn't checked systematically, but donors' levels deeper than 0.1 eV were 0.3 eV from measured ones on average, and anion vacancies' 0.5 eV."}, "notes": ["Charges from +1 to −1 were calculated, in a supercell of 48 atoms whose images lie 10.3 Å apart. There, at one mean-value k-point, away from Γ, VASP relaxed twelve defect structures with PBEsol, and then, with r²SCAN+rVV10, the best at each charge that the defect held. A relaxation stops, often at its first step in the second functional, once it is predicted to gain under 4 meV more in the first or 8 meV in the second, and that gain is counted. One that runs out of steps may have up to 50 meV left. The size correction (after Kumagai and Oba) uses a static permittivity of 6.7 to 16.5 by axis.", "Only its likeliest places were calculated, so a lower one may have been missed. Only the nearest neighbours are listed, so longer bonds may be left out.", "The remaining notes are on the crystal's structure and ground state.", "With spin–orbit coupling a gap in r²SCAN+rVV10 is usually too narrow, so it needn't be nearer the real one than the gap without."], "caution": "The crystal's structure or ground state is in some doubt; see the notes after the results.", "values": {"host_band_gap_eV": 0.94, "stable_charges": [1, 0], "transition_levels": [{"charges": "+1/0", "above_valence_band_eV": 0.68, "below_conduction_band_eV": 0.26}]}, "structure": {"cell": {"a": 5.404, "b": 3.726, "c": 9.464, "beta": 97.66}, "sites": [["Hf", "2e", 0.214, 0.25, 0.3435], ["Se", "2e", 0.047, 0.25, 0.8259], ["Se", "2e", 0.6117, 0.25, 0.8307], ["Se", "2e", 0.7372, 0.25, 0.4469]], "relaxed_in": "r²SCAN+rVV10", "starting_structure": "a calculated one from the Materials Project"}, "ground_state": {"method": "r²SCAN+rVV10", "program": "our DFT code", "energy_above_hull_meV_per_atom": 0, "magnetic_order": "none"}, "notes_on_the_results": {"notes": ["VASP then ran HSE06 on three of the defect's structures and on the perfect cell, with the atoms held. Those are the states that were stable in r²SCAN or might become so, and the hybrid hasn't tested any other charge. The valence-band top is the perfect cell's highest level, moved by r²SCAN's step from its k-point to the true top, and the gap of 0.9 eV is HSE06's by our DFT code. These values leave out spin–orbit coupling, which narrows the ground state's gap by 0.11 eV.", "As the Fermi level rises through the gap, the defect's charge goes from +1 to 0. (+1/0) lies 0.68 eV above the valence-band top and 0.26 eV below the conduction-band bottom. No negative state was found to be stable in the gap (though the crossing (0/−1) lies only 0.32 eV inside the conduction band).", "Counting from the valence-band top, the study from r²SCAN+rVV10's energies, in the same gap, has (+1/0) at 0.56 eV.", "At a charge of +1, it has 1 Se at 1.58 Å. At a charge of 0, with one unpaired electron and 77% of the atoms' spin on three Se, it has 1 Se at 1.53 Å.", "The remaining notes are on the crystal's structure and ground state.", "At its size, the gap in r²SCAN+rVV10 is typically 20 to 40% too narrow, by our tests, and can be under half the real one."]}, "run_times": {"this_property": ["Our DFT code, r²SCAN single point, 2 runs (8 atoms): 7 s (48 k-points) and 14 s (210 k-points) on 4 vCPUs (AMD EPYC).", "Our DFT code, r²SCAN single point with band energies (8 atoms, 126 k-points, bands at 191 k-points): 7 s on 16 vCPUs (AMD EPYC).", "Our DFT code, r²SCAN single point with band energies, 3 runs (8 atoms): from 10 s (126 k-points, bands at 19 k-points) to 12 s (126 k-points, bands at 24 k-points) on 4 vCPUs (AMD EPYC), summing to 33 s.", "Our DFT code, HSE06 single point with band energies (8 atoms, 80 k-points, bands at 4 k-points): 2.0 min on 16 vCPUs (Intel Xeon).", "Our DFT code, r²SCAN DFPT Γ-point phonons, permittivity and Born charges with their ground state (8 atoms, 126 k-points, 840-point k-mesh for the density and further k-points of its own for the field's response): 11 min on 16 vCPUs (AMD EPYC).", "pydefect, finite-size charge corrections, 14 runs: 2 to 3 s each on 4 vCPUs, summing to 29 s.", "Its runs, timed or not, include those on the perfect crystal, and the semilocal search for the defect's structures."]}}